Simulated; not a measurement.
{"formula": "Li2PuF8", "space_group": "I4/mmm", "property": "electric field gradients and quadrupole couplings", "method": {"name": "r²SCAN+U (U = 1 eV on Pu)", "program": "dft", "known_error": "In our tests on 74 crystals, none a known magnet or with a U, 83 quadrupole couplings lay typically 10% from the measured ones, but small ones can be far off, and in four salts with nearly degenerate d orbitals Fe's Mössbauer splittings were mostly 1.6 to 3 times too large."}, "notes": ["The gradients are for atoms at rest. Vzz is the tensor's principal value of largest size. A coupling is the size of eQVzz/h, for the isotope's tabulated quadrupole moment Q (Stone, IAEA, INDC(NDS)-0833, 2021).", "Spin–orbit coupling is left out, which can move the gradients at and beside Pu. In our tests it moved some heavy elements' by next to nothing, and Bi's in Bi₂Se₃ by over half.", "The gradients are those of the magnetic state, whose order, uneven filling of the orbitals or slight distortion can give a site a gradient or an asymmetry that the structure's symmetry forbids. Where it makes a site's atoms differ, the largest is given. An NQR line leaves out the hyperfine field of that order, which would split it.", "The remaining notes are on the crystal's structure and ground state.", "r²SCAN+U can choose the wrong magnetic order, or give one to a crystal that really has none."], "caution": "The crystal's structure or ground state is in some doubt; see the notes after the results.", "structure": {"cell": {"a": 5.149, "c": 10.052}, "sites": [["Li", "4d", 0, 0.5, 0.25], ["Pu", "2a", 0, 0, 0], ["F", "16m", 0.2336, 0.2336, 0.124]], "relaxed_in": "r²SCAN+U (U = 1 eV on Pu)", "starting_structure": "a guess, made by putting other elements into a structure that a learned potential had relaxed, and scaling its cell"}, "values": {"sites": {"Li": {"Vzz_1e21_V_per_m2": 0.013, "asymmetry": 0.75, "Vzz_axis": "along c", "isotope": "7Li", "quadrupole_coupling_size_MHz": 0.012, "highest_NQR_line_MHz": 0.007}, "Pu": {"Vzz_1e21_V_per_m2": null}, "F": {"Vzz_1e21_V_per_m2": 10.9, "asymmetry": 0.2}}}, "ground_state": {"method": "r²SCAN+U", "program": "dft", "energy_above_hull_meV_per_atom": 116, "magnetic_order": "ferromagnetic", "kind_of_order_is_decided_in_this_method": false}, "notes_on_the_results": {"notes": ["In 10²¹ V/m², Vzz comes out as −16.6 (asymmetry 0.62) at Pu. That isn't given as a value, since the f shell may be partly filled, and this calculation can't be relied on for which of its orbitals are filled.", "The remaining notes are on the crystal's structure and ground state.", "The ground state's moments on plutonium are the spins alone, without the orbital moments that spin–orbit coupling brings. The real moments on plutonium, and their order, may be quite different, or they may vanish.", "The magnetic order is undecided, since the lowest states are too close to rank with confidence.", "The gap depends on the order: in r²SCAN+U and on the same k-points, another state, with opposed spins and no net moment, has a gap that is 0.13 eV wider.", "An order of the f orbitals shifts atoms by up to 0.04 Å, which is averaged out in the structure that is given.", "The electrons with a U may settle in several states, and this is the lowest that a search found in this cell."]}, "run_times": {"this_property": ["r²SCAN+U single point with electric field gradients (11 atoms, 288 k-points, spin-polarised): 67 s on 4 vCPUs (Intel Xeon)."]}}